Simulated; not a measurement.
{"formula": "RhIn0.25Mn0.75", "space_group": "Pm-3m", "property": "random alloy", "of": {"alloy": "RhIn1-xMnx", "x": 0.75}, "method": {"name": "r²SCAN on a special quasirandom cell of 64 atoms, at 0 K and without the entropy of mixing", "program": "The DFT code, and icet 4.0 for the arrangement", "known_error": "We have no test on such alloys, and in our tests on eight alloys of two metals, the mixing energy missed the measured or fitted one by 17 meV per atom on average, and by 48 in Cu–Au."}, "notes": ["The cell's spins were started in the antiferromagnetic order that was found for MnRh. No other start was tried, so a lower state may exist, and a real alloy's spins may be disordered. The mixing energy is taken from each end member's own lowest state, which for RhIn has no moments.", "In our tests on metals, r²SCAN made strong magnets' moments 14% too large on average, and gave moments to many that have no magnetic order, which can also shift a mixing energy.", "Spin–orbit coupling is left out, though it is strong on Rh, and can change or remove the moments, and with them the order and any gap.", "The distances are means over each shared site's 8 nearest atoms.", "Our list of phases has no other structure of this formula, so none was compared."], "structure": {"cell": {"a": 3.082}, "sites": [["Rh", "1a", 0, 0, 0], [{"In": 0.25, "Mn": 0.75}, "1b", 0.5, 0.5, 0.5]], "relaxed_in": "r²SCAN", "starting_structure": "one between the relaxed RhIn and MnRh, both begun in the structure of RhIn, which is a measured one from the Crystallography Open Database"}, "values": {"mixing_energy_meV_per_atom": -10.0, "interaction_parameter_eV_per_shared_site": -0.106, "formation_energy_eV_per_atom": -0.454, "net_spin_moment_μB_per_atom": null, "mean_sizes_of_spin_moments_in_atomic_spheres_μB": {"Rh": 0.14, "Mn": 3.95}, "density_g_per_cm3": 9.8, "volume_Å3_per_atom": 14.64, "volume_above_vegards_law_percent": 0.6, "mean_nearest_neighbour_distances_Å": {"Rh–In": 2.71, "Rh–Mn": 2.66}}, "ground_state": {"method": "r²SCAN", "program": "dft", "energy_above_hull_meV_per_atom": 19}, "notes_on_the_results": {"notes": ["Among measured and predicted phases the hull is of MnRh (Pm-3m) and Rh2MnIn (Fm-3m), and lies 29 meV per atom below the end members in this structure, from which the mixing energy is taken.", "The mixing energy takes the end members on their usual meshes, and would be −9.8 meV per atom with them on the cell's own k-points. In our tests on small cells of metals, the k-points left errors of up to 4 meV per atom in the mixing energy.", "The cell's net moment of 0.16 μB per atom doesn't count as a value, since it depends on how this one arrangement shares the atoms between the two directions of spin.", "The structure is the supercell's average, in RhIn's symmetry, and the atoms lie up to 0.12 Å from its sites. A learned potential took the relaxation's first steps, and DFT finished it.", "The formation energy is relative to fcc Rh, antiferromagnetic δ-Mn (lower in r²SCAN than its usual form) and tetragonal In."]}, "run_times": {"this_property": ["r²SCAN single point, 14 runs: from 2 s (2 atoms, 256 k-points, spin-polarised) to 2.2 min (8 atoms, 800 k-points, spin-polarised) on 4 vCPUs, summing to 4.0 min.", "r²SCAN single point (8 atoms, 2,048 k-points, spin-polarised): 23 s on 16 vCPUs (AMD EPYC).", "r²SCAN single point (64 atoms, 100 k-points, spin-polarised): 26 min on 32 vCPUs (AMD EPYC).", "r²SCAN relaxation, 8 runs: from 11 s (2 atoms, 6,912 k-points, 4 steps) to 36 s (2 atoms, 8,788 k-points, spin-polarised, 3 steps) on 4 vCPUs, summing to 3.2 min.", "r²SCAN relaxation, 4 runs (spin-polarised): from 22 s (8 atoms, 392 k-points, 4 steps) to 2.7 h (64 atoms, 48 k-points, 5 steps) on 16 vCPUs (AMD EPYC), summing to 2.7 h.", "r²SCAN single point with band energies (2 atoms, 1,372 k-points, bands at 231 k-points): 3 s on 4 vCPUs (AMD EPYC).", "r²SCAN single point with band energies (8 atoms, 2,048 k-points, bands at 213 k-points, spin-polarised): 33 s on 16 vCPUs (AMD EPYC).", "The learned potential PET-OMat, first guess at the structure, which DFT may not use (2 atoms): 6 s on 4 vCPUs (AMD EPYC).", "The learned potential PET-OMat, relaxations of the shaken end members, with the choice of their supercell (64 atoms): 14 s on 4 vCPUs (AMD EPYC).", "icet and the learned potential PET-OMat, search for a special quasirandom structure, and its relaxation to start DFT from (64 atoms): 21 s on 4 vCPUs (AMD EPYC).", "Together these used 59 vCPU-hours.", "Its runs, timed or not, include those on its pure end members."]}}